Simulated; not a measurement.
{"series": "dissociative adsorption, as the cover of the other sites changes (reaction: SnH₄(g) → SnH₃* + H*; crystal: Si; face: (001)-2×1; at the two atoms of one dimer (bare Si and bare Si))", "what_changes": "the cover of the other sites", "about": "These values are gathered from the members' own records, and the series may have further members that aren't given here. A pair of members is compared in the methods that have both. The methods disagree on it if two put it in opposite orders, each by more than any stated margin, and it's otherwise too close to tell if one is within that margin. Signs are counted likewise. A percentage is null where the mean size is within the margin. Agreement between methods doesn't show that they're right.", "quantities": [{"quantity": "the barrier from the lowest earlier minimum on the surface to the saddle, in eV", "methods_and_checks": [{"for": ["H"], "about": "Plane-wave PAW DFT on slabs in the DFT code, with no zero-point terms. A learned potential proposed the structures, r²SCAN+rVV10 converged them, and any other method is a single point on those. This sort of step missed our check against measurements. Against 3 measured activation energies of hydrides' and HCl's sticking on Si(001) and Ge(001), with zero-point terms added and the lowest of our mechanisms for each, r²SCAN+rVV10 was off by 0.33 eV on average (98% of their mean size), and too low in each. On the same structures the error was 0.26 eV (77%) in HSE06-D3(BJ), 0.21 eV (62%) in rev-vdW-DF2, 0.19 eV (57%) in RPBE. An apparent activation energy of sticking is only a rough measure of the saddle's energy from the gas. RPBE has no dispersion term, so can put a state that dispersion binds, as it does a large adsorbed molecule, far too high. The methods' agreement is therefore also counted without it. A value “on a cluster” is a hybrid's on the slab, corrected to the named method on a cluster that is cut from it, and so isn't independent of that hybrid's."}, {"for": ["none"], "about": "Plane-wave PAW DFT on slabs in the DFT code, with no zero-point terms. A learned potential proposed the structures, r²SCAN+rVV10 converged them, and any other method is a single point on those. This sort of step missed our check against measurements. Against 3 measured activation energies of hydrides' and HCl's sticking on Si(001) and Ge(001), with zero-point terms added and the lowest of our mechanisms for each, r²SCAN+rVV10 was off by 0.33 eV on average (98% of their mean size), and too low in each. On the same structures the error was 0.26 eV (77%) in HSE06-D3(BJ), 0.21 eV (62%) in rev-vdW-DF2, 0.19 eV (57%) in RPBE. An apparent activation energy of sticking is only a rough measure of the saddle's energy from the gas. RPBE has no dispersion term, so can put a state that dispersion binds, as it does a large adsorbed molecule, far too high. The methods' agreement is therefore also counted without it."}], "members": [{"member": "H", "note": "Its own record lists a doubt.", "r²SCAN+rVV10": 0.0, "CCSD(T) on a cluster": 0.02, "HSE06-D3(BJ)": 0.0, "rev-vdW-DF2": 0.02, "RPBE": 0.02, "ωB97M-V on a cluster": 0.02}, {"member": "none", "note": "Its own record lists a doubt.", "r²SCAN+rVV10": 0.05, "HSE06-D3(BJ)": 0.1, "rev-vdW-DF2": 0.1, "RPBE": 0.03}], "agreement": {"margin": 0.03, "all methods but CCSD(T) on a cluster and RPBE and ωB97M-V on a cluster": {"on_each_member's_sign": {"agree": 1, "disagree": 0, "too_close_to_tell": 1}, "on_each_pair's_order": {"agree": 1, "disagree": 0}}, "all methods": {"on_each_member's_sign": {"agree": 0, "disagree": 0, "too_close_to_tell": 2}, "on_each_pair's_order": {"agree": 0, "disagree": 0, "too_close_to_tell": 1}}, "HSE06-D3(BJ) against r²SCAN+rVV10": {"on_each_member's_sign": {"agree": 1, "disagree": 0, "too_close_to_tell": 1}, "on_each_pair's_order": {"agree": 1, "disagree": 0}, "mean_difference": 0.025, "mean_absolute_difference_as_percent_of_the_mean_size": null, "mean_absolute_difference_in_changes_between_members_as_percent_of_their_mean_size": 100.0}, "rev-vdW-DF2 against r²SCAN+rVV10": {"on_each_member's_sign": {"agree": 1, "disagree": 0, "too_close_to_tell": 1}, "on_each_pair's_order": {"agree": 1, "disagree": 0}, "mean_difference": 0.035, "mean_absolute_difference_as_percent_of_the_mean_size": null, "mean_absolute_difference_in_changes_between_members_as_percent_of_their_mean_size": 60.0}, "RPBE against r²SCAN+rVV10": {"on_each_member's_sign": {"agree": 0, "disagree": 0, "too_close_to_tell": 2}, "on_each_pair's_order": {"agree": 0, "disagree": 0, "too_close_to_tell": 1}, "mean_difference": 0.0, "mean_absolute_difference_as_percent_of_the_mean_size": null, "mean_absolute_difference_in_changes_between_members_as_percent_of_their_mean_size": 80.0}}}, {"quantity": "the largest rise on the whole way from the reactants to the products, any desorption included, in eV", "methods_and_checks": [{"for": ["H"], "about": "Plane-wave PAW DFT on slabs in the DFT code, with no zero-point terms. A learned potential proposed the structures, r²SCAN+rVV10 converged them, and any other method is a single point on those. This sort of step missed our check against measurements. Against 3 measured activation energies of hydrides' and HCl's sticking on Si(001) and Ge(001), with zero-point terms added and the lowest of our mechanisms for each, r²SCAN+rVV10 was off by 0.33 eV on average (98% of their mean size), and too low in each. On the same structures the error was 0.26 eV (77%) in HSE06-D3(BJ), 0.21 eV (62%) in rev-vdW-DF2, 0.19 eV (57%) in RPBE. An apparent activation energy of sticking is only a rough measure of the saddle's energy from the gas. RPBE has no dispersion term, so can put a state that dispersion binds, as it does a large adsorbed molecule, far too high. The methods' agreement is therefore also counted without it. A value “on a cluster” is a hybrid's on the slab, corrected to the named method on a cluster that is cut from it, and so isn't independent of that hybrid's."}, {"for": ["none"], "about": "Plane-wave PAW DFT on slabs in the DFT code, with no zero-point terms. A learned potential proposed the structures, r²SCAN+rVV10 converged them, and any other method is a single point on those. This sort of step missed our check against measurements. Against 3 measured activation energies of hydrides' and HCl's sticking on Si(001) and Ge(001), with zero-point terms added and the lowest of our mechanisms for each, r²SCAN+rVV10 was off by 0.33 eV on average (98% of their mean size), and too low in each. On the same structures the error was 0.26 eV (77%) in HSE06-D3(BJ), 0.21 eV (62%) in rev-vdW-DF2, 0.19 eV (57%) in RPBE. An apparent activation energy of sticking is only a rough measure of the saddle's energy from the gas. RPBE has no dispersion term, so can put a state that dispersion binds, as it does a large adsorbed molecule, far too high. The methods' agreement is therefore also counted without it."}], "members": [{"member": "H", "note": "Its own record lists a doubt.", "r²SCAN+rVV10": 0.0, "CCSD(T) on a cluster": 0.02, "HSE06-D3(BJ)": 0.0, "rev-vdW-DF2": 0.02, "RPBE": 0.02, "ωB97M-V on a cluster": 0.02}, {"member": "none", "note": "Its own record lists a doubt.", "r²SCAN+rVV10": 0.05, "HSE06-D3(BJ)": 0.1, "rev-vdW-DF2": 0.1, "RPBE": 0.03}], "agreement": {"margin": 0.03, "all methods but CCSD(T) on a cluster and RPBE and ωB97M-V on a cluster": {"on_each_member's_sign": {"agree": 1, "disagree": 0, "too_close_to_tell": 1}, "on_each_pair's_order": {"agree": 1, "disagree": 0}}, "all methods": {"on_each_member's_sign": {"agree": 0, "disagree": 0, "too_close_to_tell": 2}, "on_each_pair's_order": {"agree": 0, "disagree": 0, "too_close_to_tell": 1}}, "HSE06-D3(BJ) against r²SCAN+rVV10": {"on_each_member's_sign": {"agree": 1, "disagree": 0, "too_close_to_tell": 1}, "on_each_pair's_order": {"agree": 1, "disagree": 0}, "mean_difference": 0.025, "mean_absolute_difference_as_percent_of_the_mean_size": null, "mean_absolute_difference_in_changes_between_members_as_percent_of_their_mean_size": 100.0}, "rev-vdW-DF2 against r²SCAN+rVV10": {"on_each_member's_sign": {"agree": 1, "disagree": 0, "too_close_to_tell": 1}, "on_each_pair's_order": {"agree": 1, "disagree": 0}, "mean_difference": 0.035, "mean_absolute_difference_as_percent_of_the_mean_size": null, "mean_absolute_difference_in_changes_between_members_as_percent_of_their_mean_size": 60.0}, "RPBE against r²SCAN+rVV10": {"on_each_member's_sign": {"agree": 0, "disagree": 0, "too_close_to_tell": 2}, "on_each_pair's_order": {"agree": 0, "disagree": 0, "too_close_to_tell": 1}, "mean_difference": 0.0, "mean_absolute_difference_as_percent_of_the_mean_size": null, "mean_absolute_difference_in_changes_between_members_as_percent_of_their_mean_size": 80.0}}}, {"quantity": "the saddle's energy from the gas, in eV", "methods_and_checks": [{"for": ["H"], "about": "Plane-wave PAW DFT on slabs in the DFT code, with no zero-point terms. A learned potential proposed the structures, r²SCAN+rVV10 converged them, and any other method is a single point on those. This sort of step missed our check against measurements. Against 3 measured activation energies of hydrides' and HCl's sticking on Si(001) and Ge(001), with zero-point terms added and the lowest of our mechanisms for each, r²SCAN+rVV10 was off by 0.33 eV on average (98% of their mean size), and too low in each. On the same structures the error was 0.26 eV (77%) in HSE06-D3(BJ), 0.21 eV (62%) in rev-vdW-DF2, 0.19 eV (57%) in RPBE. An apparent activation energy of sticking is only a rough measure of the saddle's energy from the gas. RPBE has no dispersion term, so can put a state that dispersion binds, as it does a large adsorbed molecule, far too high. The methods' agreement is therefore also counted without it. A value “on a cluster” is a hybrid's on the slab, corrected to the named method on a cluster that is cut from it, and so isn't independent of that hybrid's."}, {"for": ["none"], "about": "Plane-wave PAW DFT on slabs in the DFT code, with no zero-point terms. A learned potential proposed the structures, r²SCAN+rVV10 converged them, and any other method is a single point on those. This sort of step missed our check against measurements. Against 3 measured activation energies of hydrides' and HCl's sticking on Si(001) and Ge(001), with zero-point terms added and the lowest of our mechanisms for each, r²SCAN+rVV10 was off by 0.33 eV on average (98% of their mean size), and too low in each. On the same structures the error was 0.26 eV (77%) in HSE06-D3(BJ), 0.21 eV (62%) in rev-vdW-DF2, 0.19 eV (57%) in RPBE. An apparent activation energy of sticking is only a rough measure of the saddle's energy from the gas. RPBE has no dispersion term, so can put a state that dispersion binds, as it does a large adsorbed molecule, far too high. The methods' agreement is therefore also counted without it."}], "members": [{"member": "H", "note": "Its own record lists a doubt.", "r²SCAN+rVV10": -0.55, "CCSD(T) on a cluster": -0.5, "HSE06-D3(BJ)": -0.68, "rev-vdW-DF2": -0.46, "RPBE": -0.08, "ωB97M-V on a cluster": -0.58}, {"member": "none", "note": "Its own record lists a doubt.", "r²SCAN+rVV10": -0.69, "HSE06-D3(BJ)": -0.79, "rev-vdW-DF2": -0.57, "RPBE": -0.18}], "agreement": {"margin": 0.03, "all methods but CCSD(T) on a cluster and RPBE and ωB97M-V on a cluster": {"on_each_member's_sign": {"agree": 2, "disagree": 0}, "on_each_pair's_order": {"agree": 1, "disagree": 0}}, "all methods": {"on_each_member's_sign": {"agree": 2, "disagree": 0}, "on_each_pair's_order": {"agree": 1, "disagree": 0}}, "HSE06-D3(BJ) against r²SCAN+rVV10": {"on_each_member's_sign": {"agree": 2, "disagree": 0}, "on_each_pair's_order": {"agree": 1, "disagree": 0}, "mean_difference": -0.115, "mean_absolute_difference_as_percent_of_the_mean_size": 18.5, "mean_absolute_difference_in_changes_between_members_as_percent_of_their_mean_size": 21.4}, "rev-vdW-DF2 against r²SCAN+rVV10": {"on_each_member's_sign": {"agree": 2, "disagree": 0}, "on_each_pair's_order": {"agree": 1, "disagree": 0}, "mean_difference": 0.105, "mean_absolute_difference_as_percent_of_the_mean_size": 16.9, "mean_absolute_difference_in_changes_between_members_as_percent_of_their_mean_size": 21.4}, "RPBE against r²SCAN+rVV10": {"on_each_member's_sign": {"agree": 2, "disagree": 0}, "on_each_pair's_order": {"agree": 1, "disagree": 0}, "mean_difference": 0.49, "mean_absolute_difference_as_percent_of_the_mean_size": 79.0, "mean_absolute_difference_in_changes_between_members_as_percent_of_their_mean_size": 28.6}}}, {"quantity": "the adsorption energy, in eV", "methods_and_checks": [{"for": ["H"], "about": "Plane-wave PAW DFT on slabs in the DFT code, with no zero-point terms. A learned potential proposed the structures, r²SCAN+rVV10 converged them, and any other method is a single point on those. This sort of step missed our check against measurements. Against 3 measured activation energies of hydrides' and HCl's sticking on Si(001) and Ge(001), with zero-point terms added and the lowest of our mechanisms for each, r²SCAN+rVV10 was off by 0.33 eV on average (98% of their mean size), and too low in each. On the same structures the error was 0.26 eV (77%) in HSE06-D3(BJ), 0.21 eV (62%) in rev-vdW-DF2, 0.19 eV (57%) in RPBE. An apparent activation energy of sticking is only a rough measure of the saddle's energy from the gas. RPBE has no dispersion term, so can put a state that dispersion binds, as it does a large adsorbed molecule, far too high. The methods' agreement is therefore also counted without it. A value “on a cluster” is a hybrid's on the slab, corrected to the named method on a cluster that is cut from it, and so isn't independent of that hybrid's."}, {"for": ["none"], "about": "Plane-wave PAW DFT on slabs in the DFT code, with no zero-point terms. A learned potential proposed the structures, r²SCAN+rVV10 converged them, and any other method is a single point on those. This sort of step missed our check against measurements. Against 3 measured activation energies of hydrides' and HCl's sticking on Si(001) and Ge(001), with zero-point terms added and the lowest of our mechanisms for each, r²SCAN+rVV10 was off by 0.33 eV on average (98% of their mean size), and too low in each. On the same structures the error was 0.26 eV (77%) in HSE06-D3(BJ), 0.21 eV (62%) in rev-vdW-DF2, 0.19 eV (57%) in RPBE. An apparent activation energy of sticking is only a rough measure of the saddle's energy from the gas. RPBE has no dispersion term, so can put a state that dispersion binds, as it does a large adsorbed molecule, far too high. The methods' agreement is therefore also counted without it."}], "members": [{"member": "H", "note": "Its own record lists a doubt.", "r²SCAN+rVV10": -0.55, "CCSD(T) on a cluster": -0.52, "HSE06-D3(BJ)": -0.68, "rev-vdW-DF2": -0.49, "RPBE": -0.1, "ωB97M-V on a cluster": -0.6}, {"member": "none", "note": "Its own record lists a doubt.", "r²SCAN+rVV10": -0.74, "HSE06-D3(BJ)": -0.89, "rev-vdW-DF2": -0.67, "RPBE": -0.08}], "agreement": {"margin": 0.03, "all methods but CCSD(T) on a cluster and RPBE and ωB97M-V on a cluster": {"on_each_member's_sign": {"agree": 2, "disagree": 0}, "on_each_pair's_order": {"agree": 1, "disagree": 0}}, "all methods": {"on_each_member's_sign": {"agree": 2, "disagree": 0}, "on_each_pair's_order": {"agree": 0, "disagree": 0, "too_close_to_tell": 1}}, "HSE06-D3(BJ) against r²SCAN+rVV10": {"on_each_member's_sign": {"agree": 2, "disagree": 0}, "on_each_pair's_order": {"agree": 1, "disagree": 0}, "mean_difference": -0.14, "mean_absolute_difference_as_percent_of_the_mean_size": 21.7, "mean_absolute_difference_in_changes_between_members_as_percent_of_their_mean_size": 10.5}, "rev-vdW-DF2 against r²SCAN+rVV10": {"on_each_member's_sign": {"agree": 2, "disagree": 0}, "on_each_pair's_order": {"agree": 1, "disagree": 0}, "mean_difference": 0.065, "mean_absolute_difference_as_percent_of_the_mean_size": 10.1, "mean_absolute_difference_in_changes_between_members_as_percent_of_their_mean_size": 5.3}, "RPBE against r²SCAN+rVV10": {"on_each_member's_sign": {"agree": 2, "disagree": 0}, "on_each_pair's_order": {"agree": 0, "disagree": 0, "too_close_to_tell": 1}, "mean_difference": 0.555, "mean_absolute_difference_as_percent_of_the_mean_size": 86.0, "mean_absolute_difference_in_changes_between_members_as_percent_of_their_mean_size": 110.5}}}, {"quantity": "the reaction energy, in eV", "methods_and_checks": [{"for": ["H"], "about": "Plane-wave PAW DFT on slabs in the DFT code, with no zero-point terms. A learned potential proposed the structures, r²SCAN+rVV10 converged them, and any other method is a single point on those. This sort of step missed our check against measurements. Against 3 measured activation energies of hydrides' and HCl's sticking on Si(001) and Ge(001), with zero-point terms added and the lowest of our mechanisms for each, r²SCAN+rVV10 was off by 0.33 eV on average (98% of their mean size), and too low in each. On the same structures the error was 0.26 eV (77%) in HSE06-D3(BJ), 0.21 eV (62%) in rev-vdW-DF2, 0.19 eV (57%) in RPBE. An apparent activation energy of sticking is only a rough measure of the saddle's energy from the gas. RPBE has no dispersion term, so can put a state that dispersion binds, as it does a large adsorbed molecule, far too high. The methods' agreement is therefore also counted without it. A value “on a cluster” is a hybrid's on the slab, corrected to the named method on a cluster that is cut from it, and so isn't independent of that hybrid's."}, {"for": ["none"], "about": "Plane-wave PAW DFT on slabs in the DFT code, with no zero-point terms. A learned potential proposed the structures, r²SCAN+rVV10 converged them, and any other method is a single point on those. This sort of step missed our check against measurements. Against 3 measured activation energies of hydrides' and HCl's sticking on Si(001) and Ge(001), with zero-point terms added and the lowest of our mechanisms for each, r²SCAN+rVV10 was off by 0.33 eV on average (98% of their mean size), and too low in each. On the same structures the error was 0.26 eV (77%) in HSE06-D3(BJ), 0.21 eV (62%) in rev-vdW-DF2, 0.19 eV (57%) in RPBE. An apparent activation energy of sticking is only a rough measure of the saddle's energy from the gas. RPBE has no dispersion term, so can put a state that dispersion binds, as it does a large adsorbed molecule, far too high. The methods' agreement is therefore also counted without it."}], "members": [{"member": "H", "note": "Its own record lists a doubt.", "r²SCAN+rVV10": -2.71, "CCSD(T) on a cluster": -2.76, "HSE06-D3(BJ)": -2.82, "rev-vdW-DF2": -2.48, "RPBE": -2.07, "ωB97M-V on a cluster": -2.79}, {"member": "none", "note": "Its own record lists a doubt.", "r²SCAN+rVV10": -2.6, "HSE06-D3(BJ)": -2.69, "rev-vdW-DF2": -2.36, "RPBE": -1.92}], "agreement": {"margin": 0.03, "all methods but CCSD(T) on a cluster and RPBE and ωB97M-V on a cluster": {"on_each_member's_sign": {"agree": 2, "disagree": 0}, "on_each_pair's_order": {"agree": 1, "disagree": 0}}, "all methods": {"on_each_member's_sign": {"agree": 2, "disagree": 0}, "on_each_pair's_order": {"agree": 1, "disagree": 0}}, "HSE06-D3(BJ) against r²SCAN+rVV10": {"on_each_member's_sign": {"agree": 2, "disagree": 0}, "on_each_pair's_order": {"agree": 1, "disagree": 0}, "mean_difference": -0.1, "mean_absolute_difference_as_percent_of_the_mean_size": 3.8, "mean_absolute_difference_in_changes_between_members_as_percent_of_their_mean_size": 18.2}, "rev-vdW-DF2 against r²SCAN+rVV10": {"on_each_member's_sign": {"agree": 2, "disagree": 0}, "on_each_pair's_order": {"agree": 1, "disagree": 0}, "mean_difference": 0.235, "mean_absolute_difference_as_percent_of_the_mean_size": 8.9, "mean_absolute_difference_in_changes_between_members_as_percent_of_their_mean_size": 9.1}, "RPBE against r²SCAN+rVV10": {"on_each_member's_sign": {"agree": 2, "disagree": 0}, "on_each_pair's_order": {"agree": 1, "disagree": 0}, "mean_difference": 0.66, "mean_absolute_difference_as_percent_of_the_mean_size": 24.9, "mean_absolute_difference_in_changes_between_members_as_percent_of_their_mean_size": 36.4}}}]}